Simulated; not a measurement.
{"formula": "Na4U3RuN8", "space_group": "R-3m", "property": "relaxed structure and formation energy", "method": {"name": "r²SCAN", "program": "dft", "known_error": "On compounds of Pa to Cm in our tests, with or without rVV10, it missed over 50 measured formation enthalpies by 0.07 to 0.08 eV per atom and 147 volumes by 2.2% on average. Its competing phases and elements may have used any of our builds. Put on one zero, their energies agreed within 0.13 meV per atom in nine of ten, but about one magnetic run in fifty ended in another state."}, "notes": ["A learned potential took the relaxation's first steps, and DFT finished it. No distortion of lower symmetry was looked for, except any that an order of spins or orbitals brings, so the crystal may be unstable against one.", "The values with spin–orbit coupling rest on a further run, with no atom moved. All the others leave it out. With Pa to Cm we haven't tested the coupling's effect on the formation energy against measurement, and it can differ much between functionals and between programs.", "The hull is built from a list of measured and predicted phases of these elements, in the same method. Most of those were relaxed by a learned potential and then loosely by DFT, which in a few left the potential's cell as it was.", "In our tests the cohesive energies of 22 transition metals missed by 0.4 eV per atom on average, and a compound carries its elements' errors in proportion.", "In our tests the cohesive energies of Th to Cm missed by up to 1 eV per atom.", "A label such as Na1 counts that element's sites, in the structure's order.", "The formation energy is relative to bcc Na, α-U, hcp Ru and N₂ molecules.", "Our list of phases has no other structure of this formula, so none was compared.", "In our tests against measurement, r²SCAN bound U₂N₃ too strongly, by 0.12 to 0.15 eV per atom, though it had UN's formation energy right.", "Uranium has no stable isotope, so this crystal is radioactive.", "Its two gaps alone don't show whether spin–orbit coupling has inverted the bands."], "caution": "Some of these results are doubtful; see the notes after them.", "values": {"formation_energy_eV_per_atom": -0.933, "energy_above_hull_meV_per_atom": 49, "cohesive_energy_eV_per_atom": 5.01, "band_gap_eV": 0.21, "density_g_per_cm3": 7.69, "volume_Å3_per_atom": 13.75, "magnetic_order": "none", "formation_energy_with_spin_orbit_eV_per_atom": -0.978, "band_gap_with_spin_orbit_eV": 0.14, "dimensions_of_bonding": 3, "is_polar": false, "nearest_neighbours_Å": {"U–N": 2.18, "Ru–N": 2.28, "Na–N": 2.55}, "neighbours": {"Na1": "6 N at 2.55 Å [NaN₆ octahedron, angles 78 to 102°]", "Na2": "6 N (2 at 2.60 and 4 at 2.64 Å) [NaN₆ octahedron, angles 80 to 100°]", "U": "6 N (4 at 2.18 and 2 at 2.22 Å), 4 U at 3.37 Å and 2 Ru at 3.37 Å [UN₆ octahedron, angles 80 to 100°]", "Ru": "6 N at 2.28 Å and 6 U at 3.37 Å [RuN₆ octahedron, angles 80 to 100°]", "N1": "3 U at 2.22 Å and 3 Na at 2.60 Å", "N2": "2 U at 2.18 Å, 1 Ru at 2.28 Å and 3 Na (1 at 2.55 and 2 at 2.64 Å)"}, "shortest_distances_of_other_pairs_Å": {"Na–Na": 3.37, "Na–U": 3.41, "Na–Ru": 3.41}, "lowest_mixture_of_other_formulas": [{"formula": "NaUN2", "space_group": "R-3m", "share_of_atoms": 0.75, "formation_energy_eV_per_atom": -1.274, "structure_is_from": "Alexandria"}, {"formula": "NaN2", "space_group": "P4/mmm", "share_of_atoms": 0.188, "formation_energy_eV_per_atom": -0.142, "structure_is_from": "OQMD"}, {"formula": "Ru", "share_of_atoms": 0.062}], "energy_above_that_mixture_meV_per_atom": 49}, "structure": {"cell": {"a": 6.734, "c": 16.805}, "sites": [["Na", "3a", 0, 0, 0], ["Na", "9e", 0.5, 0, 0], ["U", "9d", 0.5, 0, 0.5], ["Ru", "3b", 0, 0, 0.5], ["N", "6c", 0, 0, 0.2304], ["N", "18h", 0.1597, 0.8403, 0.1038]], "relaxed_in": "r²SCAN", "before_relaxation": {"source": "a calculated one from the Alexandria database", "space_group": "R-3m", "cell": {"a": 6.763, "c": 17.01}, "sites": [["Na", "3a", 0, 0, 0], ["Na", "9e", 0.5, 0, 0], ["U", "9d", 0.5, 0, 0.5], ["Ru", "3b", 0, 0, 0.5], ["N", "6c", 0, 0, 0.2294], ["N", "18h", 0.1599, 0.8401, 0.1042]]}}, "notes_on_the_results": {"notes": ["Through its 6 N, Na1 shares edges with 6 Na and 6 U, and corners with 6 Ru. Through its 6 N, Na2 shares edges with 6 Na, 4 U and 2 Ru, and corners with 6 U. Through its 6 N, U shares edges with 6 Na, 4 U and 2 Ru, and corners with 6 Na. Through its 6 N, Ru shares edges with 6 Na and 6 U, and corners with 6 Na.", "No lower state came from starting with parallel or opposed spins.", "Whether the band gap is direct is left open, since the calculated cell is nearly 4 copies of a smaller one, whose bands it folds together.", "In r²SCAN, a gap as narrow as this crystal's is often half the real one, or less."]}, "run_times": {"relaxation_and_ground_state": ["The learned potential PET-OMat, first guess at the structure, which DFT may not use (16 atoms): 9 s on 4 vCPUs (AMD EPYC).", "r²SCAN single point, 7 runs: from 9 s (16 atoms, 4×4×4 k-mesh, light settings) to 43 s (32 atoms, 32 k-points, spin-polarised, light settings) on 4 vCPUs (Intel Xeon), summing to 2.3 min.", "r²SCAN single point, 2 runs (32 atoms, 32 k-points, spin-polarised, light settings): 24 to 26 s each on 16 vCPUs (Intel Xeon).", "r²SCAN relaxation (16 atoms, 108 k-points, 6 steps): 28 s on 16 vCPUs (Intel Xeon).", "r²SCAN single point with band energies (16 atoms, 5×5×5 k-mesh, bands at 65 k-points): 4 s on 16 vCPUs (AMD EPYC).", "r²SCAN single point with band energies (16 atoms, 5×5×5 k-mesh, bands at 3 k-points): 17 s on 4 vCPUs (Intel Xeon).", "r²SCAN+SOC single point with band energies, 2 runs (16 atoms, 4×4×4 k-mesh): 6 s (bands at 8 k-points) and 14 s (with a search for the band edges over many further k-points) on 16 vCPUs.", "Together these used 38 vCPU-minutes."]}}